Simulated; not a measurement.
{"formula": "Rb3Li2PuBr9", "space_group": "P-3m1", "property": "magnetic ground state among collinear orders", "method": {"name": "r²SCAN+U (U = 1 eV on Pu)", "program": "dft", "known_error": "Our tests don't give its error for the magnetic order of a compound of Np or Pu, and it can choose the wrong order, or give one to a crystal that really has none."}, "notes": ["The moments are spins alone, and a site's is that within a sphere whose radius is about 0.4 of its atom's shortest bond.", "A label such as Br2 counts that element's sites, in the structure's order.", "The values with spin–orbit coupling rest on a further run, with no atom moved and the spins started along c. All the others leave it out. A small change in an actinide's spin doesn't show that the coupling matters little.", "The moments on plutonium are the spins alone, without the orbital moment, which opposes the spin and is usually as large or larger. The real moments on plutonium, and their order, may be quite different, or they may vanish.", "The nearest spins form triangles, whose three spins can't all be opposed. So a non-collinear order, which this search leaves out, may be lower."], "caution": "Some of these results are doubtful; see the notes after them.", "values": {"magnetic_order": "antiferromagnetic", "kind_of_order_is_decided_in_this_method": true, "net_moment_μB_per_formula_unit": 0.0, "site_moments_μB": {"Pu": [4.03, -4.03], "Br2": [0.03, -0.03]}, "with_spin_orbit": {"sizes_of_spin_moments_μB": {"Pu": 3.82}}, "without_it_on_the_same_k_points": {"sizes_of_spin_moments_μB": {"Pu": 4.03}}, "list_of_orders": [{"order": "the ground state's order (spins opposed in 2/3 of the Pu–Pu pairs at 7.70 Å and none at 9.78 Å)", "energy_meV_per_magnetic_atom": -1.3}, {"order": "spins opposed in 2/3 of the Pu–Pu pairs at 7.70 Å and all at 9.78 Å", "energy_meV_per_magnetic_atom": -1.3}, {"order": "parallel spins", "energy_meV_per_magnetic_atom": 0}, {"order": "spins opposed in none of the Pu–Pu pairs at 7.70 Å and all at 9.78 Å", "energy_meV_per_magnetic_atom": 0.1}]}, "structure": {"cell": {"a": 7.705, "c": 9.783}, "sites": [["Rb", "1a", 0, 0, 0], ["Rb", "2d", "1/3", "2/3", 0.2825], ["Li", "2d", "1/3", "2/3", 0.8869], ["Pu", "1b", 0, 0, 0.5], ["Br", "3e", 0.5, 0, 0], ["Br", "6i", 0.1663, 0.8337, 0.667]], "relaxed_in": "r²SCAN+U (U = 1 eV on Pu)", "starting_structure": "a calculated one from the Alexandria database"}, "ground_state": {"method": "r²SCAN+U", "program": "dft", "energy_above_hull_meV_per_atom": 29}, "notes_on_the_results": {"notes": ["By their coarse meshes of k-points, the list's energies can be several meV off.", "Spins are opposed in 2/3 of the Pu–Pu pairs at 7.70 Å and in none at 9.78 Å. The spins form alternating (100) layers, 6.7 Å apart. With its spins parallel, the net moment is 4.00 μB per formula unit, which counts the spin outside the spheres too. The spins lie 7.7 Å or more apart and hardly couple, so they would be paramagnetic at all but the lowest temperatures.", "This is the lowest state found from four collinear starts. The list's distances and energies, per Pu, are from rougher runs with fewer k-points, on the structure relaxed from parallel spins. With the full k-points, and relaxed only where that promised a gain, this state lies 1.3 meV per Pu below parallel spins. Relaxing this order promised next to no gain, so its structure is the one to which the parallel start relaxed.", "The electrons with a U may settle in several states, and this is the lowest that a search found in this cell."]}}